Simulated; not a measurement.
{"formula": "La6Ni2Al", "space_group": "Immm", "property": "optical response and colour of a metal", "method": {"name": "r²SCAN", "program": "dft", "known_error": "In our tests on 21 metals, its reflectance near 633 nm missed the measured one by 4 percentage points in the median, but by 19 to 28 in copper, TiN and AuAl₂, and in an earlier test by 38 in VN."}, "notes": ["The spectrum is that of independent particles, without local fields or spin–orbit coupling. The free electrons' damping isn't calculated, but taken as 0.1 eV. The transitions between bands are smeared by 0.1 eV, and their lifetimes, which would smooth peaks and dips, are left out.", "A reflectance is a flat surface's at normal incidence, and the colour is that of its mirror reflection in daylight. They and ε are means over polarisations. The film is free-standing and has that mean ε, and the sunlight is AM1.5G. The sphere is far smaller than the wavelength, and a value for a range is a mean over photon energy.", "r²SCAN misplaces the f levels of La, so the transitions from or to them are unreliable.", "The lowest plasmon is taken as the first energy at which ε₁ rises through zero with an ε₂ under 2, or under 5 if that zero is sharp. The strongest peak of energy loss can lie far higher. Over 8 eV ε₁ often grazes zero, so the plasmon can be many eV wide, and another zero could have counted. Its energy hasn't been tested against measurement."], "values": {"unscreened_plasma_energy_of_free_electrons_eV": 2.0, "least_unscreened_plasma_energy_over_polarisations_eV": 1.82, "polarisation_of_plasmon_and_onset": "along c", "lowest_plasmon_eV": 11.09, "interband_onset_eV": null, "reflectance_percent": {"450 nm": 56, "550 nm": 60, "633 nm": 61, "650 nm": 61}, "permittivity_at_633_nm": {"ε1": -6.3, "ε2": 21}, "interband_ε2": {"0.5 eV": 86, "0.75 eV": 64, "1 eV": 48, "1.25 eV": 36, "1.5 eV": 30, "2 eV": 21, "3 eV": 12, "5 eV": 5.1}, "plasmonic_quality_−ε1/ε2_at_633_nm": 0.29, "colour_CIELAB": {"L*": 82, "a*": 0, "b*": 3, "C*": 3}, "sunlight_absorbed_by_an_opaque_piece_percent": 37, "daylight_through_a_10_nm_film_percent": 23, "width_of_hyperbolic_range_eV": 0.0, "absorption_of_a_small_sphere_in_water_um2_per_um3": {"400 to 700 nm": 17, "700 to 1350 nm": 4.4}, "mean_interband_ε2_from_800_to_2500_nm": 50}, "structure": {"cell": {"a": 9.487, "b": 10.358, "c": 10.634}, "sites": [["La", "8l", 0, 0.306, 0.2286], ["La", "8m", 0.1869, 0, 0.1647], ["La", "8n", 0.2977, 0.3301, 0], ["Ni", "4g", 0, 0.2228, 0], ["Ni", "4i", 0, 0, 0.3621], ["Al", "2b", 0, 0.5, 0.5], ["Al", "2d", 0.5, 0, 0.5]], "relaxed_in": "r²SCAN", "starting_structure": "a calculated one from the Alexandria database"}, "ground_state": {"method": "r²SCAN", "program": "dft", "energy_above_hull_meV_per_atom": 10, "magnetic_order": "none"}, "notes_on_the_results": {"notes": ["The free electrons' plasma energy is 2.00 eV (2.1 along a, 1.8 along b and 2.1 along c). The plasmon is given for light polarised along c, where the crystal conducts best. That polarisation's ε₁ first rises through zero at 0.29 eV, but with an ε₂ of 122 that is too damped to count as a plasmon. The lowest zero that is sharp, or has little loss, is the plasmon at 11.09 eV.", "For light polarised along c, the ε₂ of the transitions between bands is already over 1 at 0.3 eV, the lowest energy that is looked at, so no onset is given. A clear window, in which it stays under 1 just above the plasmon, is looked for only where the plasmon lies under 5 eV.", "At 633 nm, depending on the polarisation, it reflects 60% along a, 59% along b and 64% along c, a contrast of 5 points.", "The absorption of a small sphere of it in water has no strong, clear peak between 0.5 and 5 eV, but rises to 107 μm² per μm³ by 5 eV. The sphere's plasmon needs ε₁ near −3.5 and a small ε₂.", "From 0.63 eV to 0.89 eV, ε₁ is negative for one polarisation and positive for another. But to count as hyperbolic it has to be larger in size than ε₂ in both, and no such range is 0.05 eV wide. Within that stretch it comes nearest at 0.76 eV, where ε is −4.1 + 64i along a, −1.5 + 59i along b and 4.5 + 68i along c."]}, "run_times": {"this_property": ["r²SCAN single point with independent-particle optics (18 atoms, 108 k-points, 411 bands, k·p interpolation between the k-points): 3.6 min on 16 vCPUs (Intel Xeon)."]}}